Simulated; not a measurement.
{"formula": "TlAc(SeO3)2", "space_group": "R-3", "property": "effective masses", "method": {"name": "r²SCAN without spin–orbit coupling or phonons, as the bare bands' conductivity masses, averaged over each edge's carriers at 300 K", "program": "The DFT code and BoltzTraP2 26.3.1", "known_error": "Without spin–orbit coupling, masses in compounds of Tl, Pb, Bi, Po or At can be far off, and in our tests on two lead chalcogenides were about four times the measured ones or more."}, "notes": ["A carrier's mass is the harmonic mean over directions.", "The distance to the next band is the least at one k-point, among the states within 0.1 eV of the edge.", "Spin–orbit coupling on its heavy atoms can change the masses markedly.", "Coordinates of k are in the reciprocal axes of the conventional cell.", "The remaining notes are on the crystal's structure and ground state.", "The gap in r²SCAN is typically 20 to 30% too narrow, by our tests.", "With spin–orbit coupling a gap in r²SCAN is usually too narrow, so it needn't be nearer the real one than the gap without."], "values": {"electron_mass_mₑ": 1.1, "electron_masses_by_direction_mₑ": {"in the ab plane": 0.9, "along c": 1.8}, "electron_density_of_states_mass_mₑ": 2.3, "effective_density_of_conduction_states_at_300_K_per_cm3": 8.7e+19, "conduction_bottom_at": "zone-boundary point k = (0.5, 0, 0.5)", "distance_to_the_next_conduction_band_eV": 0.4, "hole_mass_mₑ": 1.8, "hole_masses_by_direction_mₑ": {"in the ab plane": 2.6, "along c": 1.1}, "hole_density_of_states_mass_mₑ": 1.8, "effective_density_of_valence_states_at_300_K_per_cm3": 5.8e+19, "valence_top_at": "zone-boundary point k = (0, 0, 1.5)", "distance_to_the_next_valence_band_eV": 0.32}, "structure": {"cell": {"a": 5.813, "c": 19.748}, "sites": [["Tl", "3a", 0, 0, 0], ["Ac", "3b", 0, 0, 0.5], ["Se", "6c", 0, 0, 0.2779], ["O", "18f", 0.0365, 0.2812, 0.2415]], "relaxed_in": "r²SCAN", "starting_structure": "a calculated one from the Alexandria database"}, "ground_state": {"method": "r²SCAN", "program": "dft", "energy_above_hull_meV_per_atom": 77, "magnetic_order": "none"}, "run_times": {"this_property": ["r²SCAN single point with band energies (10 atoms, 4×4×4 k-mesh, bands at 43 k-points): 16 s on 4 vCPUs (Intel Xeon).", "r²SCAN single point with band energies, 4 runs (10 atoms, 4×4×4 k-mesh): from 10 s (bands at 260 k-points) to 24 s (bands at 320 k-points) on 16 vCPUs (Intel Xeon), summing to 68 s.", "BoltzTraP2, band interpolation and Boltzmann transport (10 atoms, 5 bands, 550 irreducible k-points): 6 s on 4 vCPUs (AMD EPYC).", "Together these used 20 vCPU-minutes."]}}